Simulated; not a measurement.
{"formula": "AgPd(IO3)3", "space_group": "P-1", "property": "an insulator's gap by GW with its levels iterated, and r²SCAN's screening held", "method": {"name": "evGW₀, starting from the crystal as relaxed in r²SCAN", "program": "VASP 6.6.1; our DFT code", "as_run": ["evGW₀, by VASP on top of our DFT code's G₀W₀, on the structure that r²SCAN relaxed in our DFT code, without spin–orbit coupling or phonons. The levels in G are iterated, while the orbitals and the screening stay r²SCAN's."], "by_quantity": ["band gap, least direct gap: evGW₀"], "in_general": "The quasiparticle levels are put back into the Green's function until they reproduce themselves, while the orbitals and the screening stay r²SCAN's. That suits s and p semiconductors, and fails where r²SCAN's bands are poor. Spin–orbit coupling and phonons are left out. On nine simple solids it missed measured gaps, with phonons' effect removed, by 0.1 eV on average and 0.4 at worst. Our DFT code calculates the first step and VASP the further cycles. Our own scripts extrapolate the first step in plane waves and k-points, add the cycles' change, and interpolate onto denser bands."}, "notes": ["evGW₀, by VASP on top of our DFT code's G₀W₀, on the structure that r²SCAN relaxed in our DFT code, without spin–orbit coupling or phonons. The levels in G are iterated, while the orbitals and the screening stay r²SCAN's."], "structure": {"cell": {"a": 7.385, "b": 8.078, "c": 8.519, "alpha": 63.18, "beta": 76.7, "gamma": 82.74}, "sites": [["Ag", "2i", 0.3085, 0.164, 0.1635], ["Pd", "1a", 0, 0, 0], ["Pd", "1b", 0, 0, 0.5], ["I", "2i", 0.2588, 0.6448, 0.7632], ["I", "2i", 0.2815, 0.2054, 0.5992], ["I", "2i", 0.3045, 0.7114, 0.2145], ["O", "2i", 0.0817, 0.2222, 0.7703], ["O", "2i", 0.107, 0.861, 0.7236], ["O", "2i", 0.137, 0.2272, 0.438], ["O", "2i", 0.2198, 0.56, 0.0018], ["O", "2i", 0.2724, 0.9329, 0.014], ["O", "2i", 0.3253, 0.4466, 0.5065], ["O", "2i", 0.3319, 0.828, 0.3469], ["O", "2i", 0.4512, 0.3282, 0.8649], ["O", "2i", 0.4781, 0.764, 0.6874]], "relaxed_in": "r²SCAN", "starting_structure": "a measured one from the Crystallography Open Database"}, "values": {"band_gap_by_evGW₀_in_eV": 3.95, "least_direct_gap_by_evGW₀_in_eV": 4.0}, "notes_on_the_results": {"notes": ["Band gap by evGW₀: 3.95 eV, indirect, from Γ to the zone-boundary point k = (0.5, 0, 0). The least direct gap is 4.00 eV, at the zone-boundary point k = (0.5, 0, 0). Other k-points, in another valley or along a flat band, lie so near an edge in energy that whether the gap is direct is too close to tell. Taken at face value, the valence band is about as high at the zone-boundary point k = (0, 0.5, 0) as at Γ, and the conduction band is about as high at the zone-boundary point k = (0.5, 0, 0.5) as at the zone-boundary point k = (0.5, 0, 0). Here k is in the reciprocal axes of the conventional cell.", "Between the two edge states r²SCAN gives a gap of 1.94 eV, one step of GW from it gives 3.50 and evGW₀ gives 3.95.", "One step keeps only the share Z of the correction, 0.73 at the top and 0.75 at the bottom, and iterating the levels restores part of the rest.", "Convergence: the first step is our DFT code's, extrapolated in its k-mesh and basis, with a remainder that is fitted to higher cutoffs in small cells. What the cycles add to it is VASP's, on 4 k-points with the screening cut off at 100 eV. The numerical error is about ±0.09 eV, its largest part from the first step's extrapolations."], "on_the_method": {"caveats": ["The numerical error is about ±0.09 eV, its largest part from the first step's extrapolations."], "uncertainty_of_the_calculation": {"band gap": "0.09 eV"}}}, "run_times": {"this_calculation": ["Our DFT code, G₀W₀@r²SCAN quasiparticle energies with their ground state, 3 runs (28 atoms): from 36 s (2×2×2 k-mesh, 1,144 bands, 100 eV screening cutoff) to 77 s (12 k-points, 1,144 bands, 100 eV screening cutoff) on 16 vCPUs, summing to 2.6 min.", "Our DFT code, G₀W₀@r²SCAN quasiparticle energies with their ground state, 2 runs (28 atoms, 2 k-points): 23 s (1,144 bands, 100 eV screening cutoff) and 49 s (1,220 bands, 105 eV screening cutoff) on 4 vCPUs (AMD EPYC).", "Our DFT code, G₀W₀@r²SCAN quasiparticle energies with their ground state (28 atoms, 2 k-points, 4,342 bands, 260 eV screening cutoff): 82 s on 60 vCPUs (AMD EPYC).", "Our DFT code, r²SCAN single point with band energies, 2 runs (28 atoms, 3×3×3 k-mesh): 8 s (bands at 1 k-point) and 9 s (bands at 5 k-points) on 16 vCPUs (AMD EPYC).", "Our DFT code, r²SCAN+SOC single point with band energies (28 atoms, 3×3×3 k-mesh, with a search for the band edges over many further k-points): 51 s on 16 vCPUs (AMD EPYC)."]}}